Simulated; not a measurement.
{"formula": "Y3Au3Sb4", "space_group": "I-43d", "property": "point defect", "of": {"defect": "Zr on Y's site"}, "method": {"name": "r²SCAN supercell at one k-point, searched from several starting structures in PBEsol, corrected for its size, and set against HSE06's band edges", "program": "VASP 6.6.1, with our DFT code for the band edges and the permittivity, and pydefect 0.10.1 for the correction"}, "notes": ["Only the nearest neighbours are listed, so longer bonds may be left out."], "caution": "Some of these results are doubtful; see the notes after them.", "values": {"host_band_gap_eV": 0.97, "stable_charges": [1, 0], "further_charges_may_be_stable": true, "transition_levels": [{"charges": "+1/0", "above_valence_band_eV": 0.96, "below_conduction_band_eV": 0.01, "kind": "shallow donor"}], "formation_energy_with_fermi_level_at_valence_band_top_eV": {"+1": 0.11, "0": 1.08}, "formation_energy_with_fermi_level_in_mid_gap_eV": 0.6, "growth_for_these_energies": {"favours_the_defect": "most", "chemical_potentials_from_elements_at_0_K_eV": {"Zr": -1.8, "Y": -2.91}, "in_equilibrium_with": ["solid ZrAu₃ from the Materials Project", "solid ZrSb₂ from the Materials Project"]}}, "structure": {"cell": {"a": 9.908}, "sites": [["Y", "12a", 0.375, 0, 0.25], ["Au", "12b", 0.875, 0, 0.25], ["Sb", "16c", 0.0867, 0.0867, 0.0867]], "relaxed_in": "r²SCAN", "starting_structure": "a measured one from the Crystallography Open Database"}, "ground_state": {"method": "r²SCAN", "program": "our DFT code", "energy_above_hull_meV_per_atom": 0, "magnetic_order": "none"}, "notes_on_the_results": {"notes": ["Charges from +1 to −3 were calculated, in a supercell of 60 atoms whose images lie 9.9 Å apart. There, at one mean-value k-point, away from Γ, VASP relaxed 20 defect structures with PBEsol, and then, with r²SCAN, the best at each charge that the defect held. A relaxation stops, often at its first step in the second functional, once it is predicted to gain under 4 meV more in the first or 8 meV in the second, and that gain is counted. One that runs out of steps may have up to 50 meV left. The size correction (after Kumagai and Oba) uses a static permittivity of 31.", "Aligned by the mean electrostatic potential, HSE06's valence-band top lies 0.16 eV below r²SCAN's, and its conduction-band bottom 0.02 eV above r²SCAN's, whose gap is 0.79 eV with the supercell's settings. These values leave out spin–orbit coupling, which narrows the ground state's gap by 0.07 eV. Unless it is said below, a deep level stays put while those edges move, so its depth changes by that edge's shift.", "The level (+1/0) is shallow: no deeper state of its electron was found by a search that began in PBEsol, and a hydrogen-like model with a calculated band mass of 0.33 free-electron masses binds it by under 0.01 eV.", "At a charge of +1, it has 4 Au at 2.93 to 2.97 Å and 8 Sb at 3.27 to 3.48 Å, where Y had 4 Au at 3.03 Å and 8 Sb at 3.39 to 3.47 Å.", "Where Zr has a partly filled d or f shell, its levels are less sure, since r²SCAN misplaces such a shell. At a charge of −1 the extra electrons spread widely from each of the search's usual starting structures that settled in PBEsol, whose conduction band lies too low. So four distorted starting structures were relaxed again at a k-point where that band lies 0.22 eV higher. None gave a settled structure with those electrons localised in the gap. A DX centre isn't ruled out.", "With the Fermi level at the valence-band top, the formation energy is 2.55 eV at a charge of −1 and 5.51 eV at −3. By these runs those charges are never stable, and in a larger cell the defect may not keep them.", "The remaining notes are on the crystal's structure and ground state.", "Without spin–orbit coupling, a narrow gap in r²SCAN of a compound of Sb, Te, Hg or Tl can be too wide as well as too narrow."], "on_the_method": {"known_error": "Twenty donors' levels were 0.15 eV from measured ones on average, but the seven deeper than 0.1 eV were 0.4 off and the worst 1.4; formation energies were 0.5 eV off for Schottky and Frenkel pairs, nearly all in halides, and a like calculation of neutral oxygen vacancies was 0.8 eV off."}}, "run_times": {"this_property": ["Our DFT code, r²SCAN single point (20 atoms, 3×3×3 k-mesh): 10 s on 4 vCPUs (AMD EPYC).", "Our DFT code, HSE06 single point with band energies (20 atoms, 32 k-points, bands at 1 k-point): 2.7 min on 16 vCPUs (AMD EPYC).", "Our DFT code, r²SCAN single point with band energies (20 atoms, 32 k-points, bands at 4 k-points): 15 s on 4 vCPUs (AMD EPYC).", "Our DFT code, r²SCAN DFPT Γ-point phonons, permittivity and Born charges with their ground state (20 atoms, 4×4×4 k-mesh, further k-points of its own for the field's response): 4.9 min on 16 vCPUs (AMD EPYC).", "pydefect, finite-size charge corrections, 21 runs: 2 to 4 s each on 4 vCPUs, summing to 60 s.", "Its runs, timed or not, include those on the perfect crystal, and any on an element, but not those behind its hull of competing phases."]}}